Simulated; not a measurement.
{"title": "On MgF₂(110), Ga(NMe₂)₃ hands one NMe₂ to one Mg atom, and leaves with one of the surface's halogen atoms", "sort": "barrier of a ligand exchange", "process": "A model of a step in thermal atomic layer etching. Materials and reagents are varied systematically, so this pair needn't be a known or workable etch.", "equation": "F* + Ga(NMe₂)₃ → NMe₂* + GaF(NMe₂)₂", "notation": "A star marks what is bound to the surface. Each gas is the one written molecule, though some would condense or form dimers, as those of Al and Ga do strongly. NMe₂ is dimethylamide.", "surface": "MgF₂(110). The reacting atom is one of the top Mg atoms, chosen for its low coordination. It starts with 5 F as neighbours, of which no F is terminal. Only paths that hand the ligand to that atom were searched.", "series": [{"series": "On fluorides and fluorinated surfaces, Ga(NMe₂)₃ hands one NMe₂ to a metal atom, and leaves with one of the surface's halogen atoms", "what_changes": "the surface", "here": "MgF₂(110)"}, {"series": "On the (110) face of a rutile difluoride, Ga(NMe₂)₃ hands one NMe₂ to a metal atom, and leaves with one of the surface's halogen atoms", "what_changes": "the compound", "here": "MgF₂"}, {"series": "On MgF₂(110), a reagent hands one NMe₂ to one Mg atom, and leaves with one of the surface's halogen atoms", "what_changes": "the reagent", "here": "Ga(NMe₂)₃"}, {"series": "On MgF₂(110), M(NMe₂)₃ hands one NMe₂ to one Mg atom, and leaves with one of the surface's halogen atoms", "what_changes": "the central atom M", "here": "Ga"}, {"series": "On MgF₂(110), GaL₃ hands one L to one Mg atom, and leaves with one of the surface's halogen atoms", "what_changes": "the ligand L", "here": "NMe₂"}], "method": {"slab": "The slab was cut from the crystal, at r²SCAN+rVV10's lattice, as a stoichiometric and nonpolar one whose ending the learned potential PET-MAD chose. Both its sides were relaxed in r²SCAN+rVV10 before its lowest atoms were held. For this record DFT relaxed all but the 40 held atoms of the slab's 144 (Mg₄₈F₉₆), in a periodic cell of 13.02 by 13.78 Å at 62° (1.58 nm²) that is 27.5 Å high.", "dft": "Plane-wave PAW DFT, with a cutoff of 570 eV (around which the plane waves fade out), the Γ point alone, Gaussian smearing of 0.02 eV and a dipole correction. Each gas is one molecule in a box, at the same cutoff. Structures were converged on r²SCAN+rVV10's own forces, to 0.03 eV/Å unless a doubt says otherwise, by our optimiser, in which a learned potential only chooses the next point. Each energy is then a single point with a search for lower electronic states, magnetic ones included. The values in HSE06-D3(BJ), rev-vdW-DF2, RPBE and ωB97M-V are such single points on r²SCAN+rVV10's structures, and not those methods' own minima or saddles. RPBE has no dispersion term, so can put a state that dispersion binds, as it does a large adsorbed molecule, far too high.", "search": "Paths were searched with the potential PET-MAD (PET-MAD-S 1.6, learned from r²SCAN without spin), with D3(BJ) added. From 48 choices of reacting atoms it relaxed 194 poses with the bonds half made, tried to climb from 34 of them to saddles, and drove the bonds from 20 other starts, and found 17 paths, repeats included. The choices were of these sorts: Ga goes to a bridging F that isn't bonded to that Mg atom; Ga goes to a bridging F of the same Mg atom. 5 of the lowest paths were then tried in DFT. The record gives one that runs downhill from the gas if there is one, and otherwise the lowest, preferring those without side reactions. Each saddle has a negative curvature in DFT, and was followed down on both sides. A lower path, or another reaction altogether, may exist. Any barrier between the gas and the path's start wasn't searched for in DFT. Where a path's products lie above its saddle, it was ranked mostly by their energy in the potential. The potential also searched for deeper bound states, from about 30 starts in which the ligand had already passed. By the potential, none was deep enough for its rise to the products to exceed the path's largest.", "zero_point_terms": "They are harmonic, from the vibrations of 15 atoms at and around the reacting bonds, with all the others held. None is given for a value whose free molecule isn't wholly among those atoms.", "warnings": "The optimiser's points go through the program's interface for dynamics, which can warn of a trajectory's energy whenever the search jumps to an unrelated structure. A real change of electronic state at a given structure shows against its single point, and is then listed as a doubt."}, "known_errors": ["This sort missed our check against the temperatures at which chlorosilanes begin to exchange Cl for F on fluoride powders, which tests only an order. Over 14 cases, the path's highest point over the free reagent in r²SCAN+rVV10 put 16 of 22 like pairs (73%) in the measured order, where the mark was 75% and chance gives 50%. No other reagent or sort of surface was tested. Si(CH₃)₄, which doesn't react, lay above SiCl₄ on 5 of the 5 fluorides that have both values, where the mark was 5 of 6. No single step's measured barrier was found.", "A search with twice the effort and another seed led DFT to a highest saddle or a product over 0.1 eV lower in 8 of 28 repeated cases (by up to 1.19 eV), and to another sort of outcome in 3. On bare oxides alone, it found a lower one in 4 of 7. A finer k-mesh changed 14 cases' energies by 0.003 eV on average (0.4% of their mean size), and by at most 0.01.", "Molecules and crystals passed our check of the changes between like cases, against measured or tabulated enthalpies, which include the vibrations that these energies lack. r²SCAN+rVV10's mean errors, with their shares of the enthalpies' mean size, were 0.17 eV (5%) for 19 sublimations of halides, 0.10 eV (9%) for 13 gaseous dimers and adducts, 0.31 eV (33%) for 9 gas reactions that each exchange two to four F for Cl (half of it from InF₃ alone) and 0.33 eV (35%) for 4 reactions that form gaseous acetylacetonates. In the first two groups its values mostly lie above the enthalpies. On r²SCAN+rVV10's structures the four shares were 4, 8, 50 and 52% in HSE06-D3(BJ); 11, 10, 39 and 46% in rev-vdW-DF2; 43, 42, 41 and 53% in RPBE; 4, 5, 35 and 24% in ωB97M-V.", "Energies are electronic ones, extrapolated to no smearing, with no zero-point, thermal or entropy terms and no spin–orbit coupling. They hold for this slab and coverage, and the slab's size wasn't varied for this case."], "doubts": ["Some of these results are doubtful; see the notes after them."], "reacting_bonds": {"site_and_mechanism": "Ga goes to a bridging F that isn't bonded to that Mg atom", "bonds_to_form": ["N164–Mg47", "Ga145–F129"], "bonds_to_break": ["Ga145–N164"]}, "outcome": "One saddle was found on the path. The step's largest rise is from the adsorbed complex to the products apart.", "values": [{"quantity": "barrier", "definition": "The energy of the saddle less that of the adsorbed complex. The path itself starts 1.56 eV above the latter, and no barrier between those two was calculated.", "eV": {"r²SCAN+rVV10": 1.9, "HSE06-D3(BJ)": 1.9, "rev-vdW-DF2": 1.82, "RPBE": 1.54, "ωB97M-V": 1.99}, "agreement": "The slab's 4 methods with dispersion span 0.17 eV, or 9% of r²SCAN+rVV10's value.", "zero_point_term_to_add_eV": {"r²SCAN+rVV10": -0.02}}, {"quantity": "saddle's energy from the gas", "definition": "The energy of the saddle less that of the reactants apart. It's negative where the saddle lies below the gas's level.", "eV": {"r²SCAN+rVV10": -0.39, "HSE06-D3(BJ)": -0.3, "rev-vdW-DF2": -0.04, "RPBE": 1.61, "ωB97M-V": -0.31}, "agreement": "The slab's 4 methods with dispersion agree on the sign, and span 0.35 eV, or 90% of r²SCAN+rVV10's value. RPBE, without dispersion, has the opposite sign to r²SCAN+rVV10."}, {"quantity": "reverse barrier", "definition": "The energy of the saddle less that of the path's end.", "eV": {"r²SCAN+rVV10": 0.15, "HSE06-D3(BJ)": 0.18, "rev-vdW-DF2": 0.09, "RPBE": 0.09, "ωB97M-V": 0.18}, "agreement": "The slab's 4 methods with dispersion span 0.09 eV, or 60% of r²SCAN+rVV10's value.", "zero_point_term_to_add_eV": {"r²SCAN+rVV10": -0.01}}, {"quantity": "largest rise", "definition": "Each method's own largest rise from one state to a later one, between the reactants and the products, among the states that it calculated. In r²SCAN+rVV10 it's from the adsorbed complex to the products apart.", "eV": {"r²SCAN+rVV10": 4.05, "HSE06-D3(BJ)": 3.91, "rev-vdW-DF2": 3.6, "RPBE": 2.02, "ωB97M-V": 4.02}, "agreement": "The slab's 4 methods with dispersion span 0.45 eV, or 11% of r²SCAN+rVV10's value."}, {"quantity": "adsorption energy", "definition": "The energy of the adsorbed complex less that of the reactants apart. It's negative where the gas binds, before it reacts. Only places near the reacting sites were searched.", "eV": {"r²SCAN+rVV10": -2.29, "HSE06-D3(BJ)": -2.2, "rev-vdW-DF2": -1.87, "RPBE": 0.07, "ωB97M-V": -2.3}, "agreement": "The slab's 4 methods with dispersion agree on the sign, and span 0.43 eV, or 19% of r²SCAN+rVV10's value. RPBE, without dispersion, has the opposite sign to r²SCAN+rVV10."}, {"quantity": "reaction energy", "definition": "The energy of the products apart less that of the reactants apart. It's negative where the step releases energy. The surface after was relaxed from this path's end, and may not be in its lowest form.", "eV": {"r²SCAN+rVV10": 1.76, "HSE06-D3(BJ)": 1.71, "rev-vdW-DF2": 1.74, "RPBE": 2.02, "ωB97M-V": 1.72}, "agreement": "The slab's 4 methods with dispersion agree on the sign, and span 0.05 eV, or 3% of r²SCAN+rVV10's value. RPBE, without dispersion, has the same sign as r²SCAN+rVV10."}, {"quantity": "reaction energy before anything leaves", "definition": "The energy of the path's end less that of the reactants apart.", "eV": {"r²SCAN+rVV10": -0.54, "HSE06-D3(BJ)": -0.48, "rev-vdW-DF2": -0.13, "RPBE": 1.52, "ωB97M-V": -0.49}, "agreement": "The slab's 4 methods with dispersion agree on the sign, and span 0.41 eV, or 76% of r²SCAN+rVV10's value. RPBE, without dispersion, has the opposite sign to r²SCAN+rVV10."}, {"quantity": "desorption energy of what leaves", "definition": "The energy of the products apart less that of the path's end. It includes the surface's relaxation afterwards, and no barrier to it was searched for.", "eV": {"r²SCAN+rVV10": 2.3, "HSE06-D3(BJ)": 2.19, "rev-vdW-DF2": 1.87, "RPBE": 0.49, "ωB97M-V": 2.21}, "agreement": "The slab's 4 methods with dispersion agree on the sign, and span 0.43 eV, or 19% of r²SCAN+rVV10's value. RPBE, without dispersion, has the same sign as r²SCAN+rVV10."}], "notes": ["The potential also found a route to the products apart with no saddle, whose top it puts at +1.7 eV, so the gas may be able to leave without crossing this one.", "The bond Ga145–F129 is already made at the path's start, so the reagent is chemically bound there, and any barrier to that bond's forming is unknown.", "No rate is given, since the barrier or the vibrations that were calculated don't support one."], "states": {"about": "All of these are r²SCAN+rVV10's, unless a key names another method. An atom's number is its place in the cell, and a bonded neighbour is any atom within about 1.3 times the sum of the covalent radii, which at a saddle can be a mere contact. Energies count from the surface before the step, with any arriving gas far away. An imaginary wavenumber is from DFT's curvature along a direction that the optimiser's model gave, so its size is a lower limit. A slab's gap and edges are those of the whole thin slab at its k-points, surface states and underside included, so they aren't the material's own. Where a molecule has no bound empty level, its LUMO is a state of its box. The dipole is the whole cell's, and is positive where its positive end is on top.", "in_order": [{"state": "the surface before the step", "is": "a minimum", "bonded_neighbours_Å": {"Mg47": "F111 1.91, F96 1.96, F128 1.96, F121 1.96, F118 1.96", "F129": "Mg22 1.90, Mg20 1.90"}, "bader_charges_e": {"Mg47": 1.8, "F129": -0.89}, "gap_eV": {"r²SCAN+rVV10": 6.8, "HSE06-D3(BJ)": 8.13}, "band_edges_from_the_vacuum_eV": {"r²SCAN+rVV10": {"highest_filled": -9.2, "lowest_empty": -2.39}, "HSE06-D3(BJ)": {"highest_filled": -10.34, "lowest_empty": -2.21}}, "dipole_e_Å": 0.0}, {"state": "the arriving gas", "is": "a molecule of GaC₆H₁₈N₃", "lengths_Å": {"Ga145–N164": 1.81}, "bonded_neighbours_Å": {"Ga145": "N146 1.81, N155 1.81, N164 1.81", "N164": "C165 1.44, C166 1.44, Ga145 1.81"}, "bader_charges_e": {"Ga145": 1.65, "N164": -1.27}, "homo_lumo_gap_eV": {"r²SCAN+rVV10": 4.29, "HSE06-D3(BJ)": 4.8}}, {"state": "the adsorbed complex", "is": "a minimum off the path, the lowest that was found with the gas whole, which may lie at another site", "energy_eV": -2.29, "lengths_Å": {"Ga145–N164": 1.93, "N164–Mg47": 2.2, "N155–Mg48": 2.25}, "bonded_neighbours_Å": {"Mg47": "F118 2.00, F121 2.00, F96 2.00, F128 2.00, F111 2.04, N164 2.20", "Mg48": "F96 1.99, F121 1.99, F124 1.99, F99 2.00, F114 2.04, N155 2.25", "Ga145": "N146 1.82, N164 1.93, N155 1.93", "N155": "C156 1.48, C157 1.48, Ga145 1.93, Mg48 2.25", "N164": "C166 1.48, C165 1.49, Ga145 1.93, Mg47 2.20"}, "bader_charges_e": {"Mg47": 1.78, "Mg48": 1.78, "Ga145": 1.66, "N155": -1.27, "N164": -1.27, "sum over the atoms from the gas": 0.06}, "gap_eV": {"r²SCAN+rVV10": 3.75, "HSE06-D3(BJ)": 4.57}, "dipole_e_Å": 0.81, "other_bonds_since_the_reactants": "Mg48–N155 formed"}, {"state": "the path's start", "is": "a minimum", "energy_eV": -0.73, "lengths_Å": {"N164–Mg47": 2.37, "Ga145–F129": 2.08, "Ga145–N164": 2.09}, "other_bonds_since_the_reactants": "Mg42–N155 and F130–Ga145 formed"}, {"state": "the saddle", "is": "a saddle", "energy_eV": -0.39, "lengths_Å": {"N164–Mg47": 2.08, "Ga145–F129": 1.92, "Ga145–N164": 3.06}, "angles_deg": {"Ga145–N164–Mg47": 118, "N164–Ga145–F129": 64}, "imaginary_wavenumber_per_cm": 60, "bonded_neighbours_Å": {"Mg47": "F128 2.02, F121 2.02, F118 2.05, F96 2.06, F111 2.12, N164 2.08", "F129": "Ga145 1.92, Mg20 1.99, Mg22 2.01", "Ga145": "N146 1.82, N155 1.99, F129 1.92, F130 1.96", "N164": "C166 1.45, C165 1.46, Mg47 2.08"}, "bader_charges_e": {"Mg47": 1.77, "F129": -0.85, "Ga145": 1.81, "N164": -1.24}, "gap_eV": {"r²SCAN+rVV10": 2.32, "HSE06-D3(BJ)": 3.18}, "dipole_e_Å": 0.61, "other_bonds_since_the_reactants": "Mg42–N155 and F130–Ga145 formed"}, {"state": "the path's end", "is": "a minimum", "energy_eV": -0.54, "lengths_Å": {"N164–Mg47": 2.0, "Ga145–F129": 1.91, "Ga145–N164": 4.21}, "bonded_neighbours_Å": {"Mg47": "N164 2.00, F118 2.03, F121 2.03, F128 2.04, F96 2.09, F111 2.09", "F129": "Ga145 1.91, Mg22 2.04, Mg20 2.05", "Ga145": "N146 1.81, N155 1.92, F129 1.91, F130 1.96", "N164": "C166 1.44, C165 1.44, Mg47 2.00"}, "bader_charges_e": {"Mg47": 1.77, "F129": -0.84, "Ga145": 1.82, "N164": -1.28}, "gap_eV": {"r²SCAN+rVV10": 1.54, "HSE06-D3(BJ)": 2.43}, "dipole_e_Å": 0.49, "other_bonds_since_the_reactants": "Mg42–N155 and F130–Ga145 formed, and Mg24–F130 parted"}, {"state": "the surface after the step", "is": "a minimum", "lengths_Å": {"N164–Mg47": 2.15}, "bonded_neighbours_Å": {"Mg47": "F128 2.04, F121 2.04, F111 2.04, F96 2.06, F118 2.08, N164 2.15", "N164": "C165 1.47, C166 1.47, Mg47 2.15, Mg22 2.25"}, "bader_charges_e": {"Mg47": 1.78, "N164": -1.36}, "gap_eV": {"r²SCAN+rVV10": 3.38, "HSE06-D3(BJ)": 4.25}, "band_edges_from_the_vacuum_eV": {"r²SCAN+rVV10": {"highest_filled": -5.55, "lowest_empty": -2.17}, "HSE06-D3(BJ)": {"highest_filled": -6.23, "lowest_empty": -1.98}}, "dipole_e_Å": 0.23, "other_bonds_since_the_reactants": "Mg22–N164 formed"}, {"state": "the leaving gas", "is": "a molecule of GaC₄H₁₂N₂F", "lengths_Å": {"Ga145–F129": 1.76}, "bonded_neighbours_Å": {"F129": "Ga145 1.76", "Ga145": "F129 1.76, N146 1.79, N155 1.79"}, "bader_charges_e": {"F129": -0.75, "Ga145": 1.75}, "homo_lumo_gap_eV": {"r²SCAN+rVV10": 4.14, "HSE06-D3(BJ)": 4.94}}]}, "structures": {"about": "Positions in Å of the reacting groups and the atoms that hold them, with the vacuum along +z. The minima and saddles are r²SCAN+rVV10's. The slab is periodic in its plane, so two bonded atoms may be printed a cell apart.", "the path's start": "Mg20 0.00 1.40 13.70; Mg22 0.00 4.54 13.38; Mg42 -3.03 3.09 14.05; Mg47 3.03 3.10 14.07; F96 1.94 4.68 13.52; F111 3.24 3.02 11.92; F118 4.42 1.56 14.09; F121 4.42 4.55 14.02; F128 1.97 1.44 13.81; F129 0.00 3.06 14.65; F130 0.00 5.76 14.98; Ga145 0.00 4.27 16.34; N146 -0.03 5.34 17.87; C147 -0.12 4.74 19.17; C148 0.48 6.69 17.94; H149 -0.51 3.71 19.11; H150 -0.80 5.30 19.83; H151 0.85 4.68 19.70; H152 1.48 6.75 18.40; H153 -0.18 7.32 18.54; H154 0.54 7.15 16.95; N155 -1.95 3.61 16.17; C156 -2.11 2.33 16.88; C157 -2.85 4.60 16.78; H158 -1.43 1.58 16.49; H159 -3.14 1.95 16.77; H160 -1.95 2.41 17.97; H161 -2.66 4.76 17.85; H162 -3.90 4.31 16.66; H163 -2.70 5.58 16.31; N164 1.98 3.61 16.13; C165 2.08 2.37 16.92; C166 2.84 4.62 16.76; H167 1.81 2.52 17.98; H168 3.12 1.99 16.93; H169 1.44 1.60 16.50; H170 2.59 4.80 17.81; H171 2.73 5.59 16.26; H172 3.90 4.33 16.71", "the saddle": "Mg20 0.01 1.41 13.76; Mg22 0.02 4.54 13.42; Mg42 -3.13 3.09 13.96; Mg47 3.13 3.08 14.02; F96 1.93 4.68 13.52; F111 3.24 3.01 11.90; F118 4.47 1.52 13.98; F121 4.49 4.56 13.84; F128 1.96 1.45 13.79; F129 -0.06 3.09 14.82; F130 -0.15 5.73 15.07; Ga145 -0.48 4.23 16.30; N146 -0.15 4.91 17.95; C147 0.05 4.06 19.11; C148 0.31 6.27 18.16; H149 -0.25 3.03 18.91; H150 -0.54 4.42 19.96; H151 1.10 4.04 19.43; H152 1.36 6.31 18.49; H153 -0.30 6.75 18.94; H154 0.21 6.87 17.26; N155 -2.36 3.64 16.06; C156 -2.57 2.41 16.86; C157 -3.24 4.69 16.62; H158 -1.89 1.62 16.52; H159 -3.60 2.06 16.76; H160 -2.39 2.58 17.94; H161 -3.03 4.87 17.68; H162 -4.29 4.44 16.50; H163 -3.05 5.65 16.11; N164 2.47 3.51 15.94; C165 2.69 2.40 16.87; C166 3.07 4.70 16.50; H167 2.32 2.62 17.88; H168 3.76 2.15 16.99; H169 2.17 1.51 16.52; H170 2.72 4.90 17.53; H171 2.76 5.60 15.94; H172 4.17 4.69 16.54", "the path's end": "Mg20 0.03 1.43 13.83; Mg22 0.04 4.54 13.52; Mg42 -3.21 3.08 13.88; Mg47 3.27 3.05 13.98; F96 1.95 4.65 13.72; F111 3.22 3.02 11.89; F118 4.53 1.47 13.82; F121 4.55 4.59 13.67; F128 1.99 1.46 13.85; F129 -0.09 3.13 14.98; F130 -0.33 5.74 15.15; Ga145 -0.92 4.24 16.28; N146 -0.25 4.51 17.95; C147 0.50 3.39 18.52; C148 0.36 5.80 18.25; H149 0.01 2.44 18.30; H150 0.54 3.50 19.61; H151 1.53 3.34 18.13; H152 1.40 5.87 17.92; H153 0.34 5.96 19.33; H154 -0.20 6.61 17.78; N155 -2.72 3.63 16.00; C156 -2.87 2.39 16.82; C157 -3.65 4.64 16.56; H158 -2.16 1.63 16.47; H159 -3.89 2.01 16.71; H160 -2.69 2.58 17.88; H161 -3.48 4.80 17.63; H162 -4.69 4.34 16.40; H163 -3.51 5.62 16.07; N164 3.17 3.31 15.97; C165 3.71 2.25 16.79; C166 3.61 4.57 16.49; H167 3.43 2.35 17.85; H168 4.82 2.17 16.77; H169 3.31 1.27 16.46; H170 3.36 4.71 17.56; H171 3.08 5.42 15.99; H172 4.70 4.78 16.40"}, "notes_on_the_results": {"doubts": ["The path's start lies 1.56 eV above the adsorbed complex. No path up to it was converged, so a higher saddle may lie there.", "DFT also followed a path whose top lies 0.27 eV lower. It was passed over for a side reaction or for its product, so there may be an easier way."]}, "run_times": ["search for a molecule's low forms with the learned potential OrbMol-v2, 2 runs (20 to 28 atoms): 96 to 105 s each on 8 vCPUs (AMD EPYC, Intel Xeon).", "search for the step's paths with the learned potential PET-MAD and D3(BJ) (172 atoms): 10,974 s on 16 vCPUs (Intel Xeon).", "r²SCAN+rVV10 relaxation, with the learned potential PET-MAD choosing the steps, 10 runs (144 to 172 atoms): 34 to 443 s each on 16 vCPUs (AMD EPYC, Intel Xeon).", "r²SCAN+rVV10 single point, with a search for lower electronic states, 13 runs (144 to 172 atoms): 70 to 297 s each on 16 vCPUs (AMD EPYC, AMD EPYC 9755, Intel Xeon, Intel Xeon 6975P-C).", "r²SCAN+rVV10 relaxation of a molecule in the DFT code, with the learned potential PET-MAD choosing the steps (28 atoms): 31 s on 16 vCPUs (AMD EPYC).", "r²SCAN+rVV10 single point of a molecule in the DFT code, with a search for lower electronic states, 3 runs (20 to 28 atoms): 36 to 55 s each on 16 vCPUs (AMD EPYC, Intel Xeon).", "r²SCAN+rVV10 search for saddles and their ends in the DFT code, with the learned potential PET-MAD choosing the steps (172 atoms): 6,714 s on 16 vCPUs (Intel Xeon).", "r²SCAN+rVV10 relaxation of a molecule in the DFT code, with the learned potential PET-MAD choosing the steps, 2 runs (20 atoms): 36 to 660 s each on 8 vCPUs (AMD EPYC, Intel Xeon).", "r²SCAN+rVV10 single point of a molecule in the DFT code, with a search for lower electronic states, 2 runs (20 atoms): 37 to 121 s each on 8 vCPUs (AMD EPYC, Intel Xeon).", "rev-vdW-DF2 single point of a molecule in the DFT code, with a search for lower electronic states, 3 runs (20 to 28 atoms): 24 to 44 s each on 16 vCPUs (AMD EPYC, Intel Xeon).", "RPBE single point of a molecule in the DFT code, with a search for lower electronic states, 3 runs (20 to 28 atoms): 15 to 16 s each on 16 vCPUs (AMD EPYC).", "HSE06-D3(BJ) single point of a molecule in the DFT code, with a search for lower electronic states, 3 runs (20 to 28 atoms): 10 to 15 s each on one H200.", "ωB97M-V single point of a molecule in the DFT code, with a search for lower electronic states, 3 runs (20 to 28 atoms): 16 to 29 s each on one H200.", "rev-vdW-DF2 single point of a molecule in the DFT code, with a search for lower electronic states (20 atoms): 80 s on 8 vCPUs (Intel Xeon).", "RPBE single point of a molecule in the DFT code, with a search for lower electronic states (20 atoms): 46 s on 8 vCPUs (Intel Xeon).", "HSE06-D3(BJ) single point of a molecule in the DFT code, with a search for lower electronic states (20 atoms): 16 s on one H100.", "ωB97M-V single point of a molecule in the DFT code, with a search for lower electronic states (20 atoms): 17 s on one H100.", "rev-vdW-DF2 single point, with a search for lower electronic states, 3 runs (144 to 152 atoms): 40 to 106 s each on 16 vCPUs (AMD EPYC, Intel Xeon, Intel Xeon 6975P-C).", "RPBE single point, with a search for lower electronic states, 3 runs (144 to 152 atoms): 31 to 102 s each on 16 vCPUs (AMD EPYC, Intel Xeon).", "HSE06-D3(BJ) single point, with a search for lower electronic states (144 atoms): 545 s on 16 vCPUs (Intel Xeon).", "ωB97M-V single point, with a search for lower electronic states (144 atoms): 1,637 s on 16 vCPUs (Intel Xeon).", "rev-vdW-DF2 single points on 4 structures in the DFT code, with a search for lower electronic states (172 atoms): 450 s on 16 vCPUs (Intel Xeon).", "RPBE single points on 4 structures in the DFT code, with a search for lower electronic states (172 atoms): 387 s on 16 vCPUs (Intel Xeon).", "HSE06-D3(BJ) single points on 4 structures in the DFT code, with a search for lower electronic states (172 atoms): 92 s on one H100.", "ωB97M-V single points on 4 structures in the DFT code, with a search for lower electronic states (172 atoms): 177 s on one H100.", "r²SCAN+rVV10 force constants by finite differences in the DFT code, 6 runs (28 to 172 atoms): 349 to 2,576 s each on 16 vCPUs (AMD EPYC, Intel Xeon, Intel Xeon 6975P-C).", "r²SCAN+rVV10 force constants by finite differences in the DFT code (20 atoms): 534 s on 8 vCPUs (Intel Xeon).", "search for bound states with the learned potential PET-MAD and D3(BJ) (172 atoms): 555 s on 16 vCPUs (AMD EPYC).", "HSE06-D3(BJ) single point, with a search for lower electronic states, 2 runs (144 to 152 atoms): 17 to 19 s each on one H100.", "ωB97M-V single point, with a search for lower electronic states (144 atoms): 32 s on one H200.", "search for low forms with the learned potential PET-MAD and D3(BJ) (152 atoms): 1,454 s on 16 vCPUs (AMD EPYC).", "ωB97M-V single point, with a search for lower electronic states (152 atoms): 40 s on one H100.", "r²SCAN+rVV10 relaxation of a molecule in the DFT code, with the learned potential OrbMol-v2 choosing the steps, 2 runs (20 to 28 atoms): 26 to 39 s each on 16 vCPUs (AMD EPYC)."]}